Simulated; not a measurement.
{"formula": "Na2S", "space_group": "Fm-3m", "property": "point defect", "of": {"defect": "N on S's site"}, "method": {"name": "r²SCAN supercell at one k-point, searched from several starting structures in PBEsol, corrected for its size, and set against HSE06's band edges", "program": "VASP 6.6.1, with our DFT code for the band edges and the permittivity, and pydefect 0.10.1 for the correction", "known_error": "Twenty-four acceptors' levels were 0.26 eV from measured ones on average, and mostly too deep; formation energies were 0.5 eV off for Schottky and Frenkel pairs, nearly all in halides, and a like calculation of neutral oxygen vacancies was 0.8 eV off."}, "notes": ["N₂ is taken as no richer than at 1000 K and 1 bar, and all else is at 0 K.", "The remaining notes are on the crystal's structure and ground state.", "The gap in r²SCAN is typically 20 to 30% too narrow, by our tests."], "caution": "Some of these results are doubtful; see the notes after them.", "values": {"host_band_gap_eV": 3.53, "stable_charges": [2, 1, 0, -1], "transition_levels": [{"charges": "+2/+1", "above_valence_band_eV": 0.65, "below_conduction_band_eV": 2.88}, {"charges": "+1/0", "above_valence_band_eV": 1.09, "below_conduction_band_eV": 2.44}, {"charges": "0/-1", "above_valence_band_eV": 2.69, "below_conduction_band_eV": 0.84}], "formation_energy_with_fermi_level_at_valence_band_top_eV": {"+2": 0.69, "+1": 1.34, "0": 2.42, "-1": 5.12}, "formation_energy_with_fermi_level_in_mid_gap_eV": 2.42, "growth_for_these_energies": {"favours_the_defect": "most", "chemical_potentials_from_elements_at_0_K_eV": {"N": -1.03, "S": -3.82}, "in_equilibrium_with": ["N₂ gas at 1000 K and 1 bar", "elemental Na"]}, "unpaired_electrons": {"+2": 1, "+1": 2, "0": 1, "-1": 0}, "capture_of_a_carrier": {"charge_before": -1, "captures": "hole", "zero_phonon_line_eV": 2.69, "relaxation_energy_eV": 0.66, "mean_phonon_energy_meV": 29, "huang_rhys_factor": 22.5, "classical_barrier_to_nonradiative_capture_eV": 1.59, "emission_peak_if_radiative_eV": 2.04, "emission_width_at_300_K_eV": 0.46}}, "structure": {"cell": {"a": 6.509}, "sites": [["Na", "8c", 0.25, 0.25, 0.25], ["S", "4a", 0, 0, 0]], "relaxed_in": "r²SCAN", "starting_structure": "a measured one from the Crystallography Open Database"}, "ground_state": {"method": "r²SCAN", "program": "our DFT code", "energy_above_hull_meV_per_atom": 0, "magnetic_order": "none"}, "notes_on_the_results": {"notes": ["Charges from +3 to −1 were calculated, in a supercell of 48 atoms whose images lie 11.3 Å apart. There, at one mean-value k-point, away from Γ, VASP relaxed 19 defect structures with PBEsol, and then, with r²SCAN, the best at each charge that the defect held. A relaxation stops, often at its first step in the second functional, once it is predicted to gain under 4 meV more in the first or 8 meV in the second, and that gain is counted. One that runs out of steps may have up to 50 meV left. The size correction (after Kumagai and Oba) uses a static permittivity of 6.2.", "Aligned by the mean electrostatic potential, HSE06's valence-band top lies 0.42 eV below r²SCAN's, and its conduction-band bottom level with r²SCAN's, whose gap is 3.11 eV with the supercell's settings. Unless it is said below, a deep level stays put while those edges move, so its depth changes by that edge's shift.", "At a charge of −1, it has 8 Na at 2.56 Å, where S had 8 Na at 2.82 Å. At a charge of 0, with one unpaired electron and 95% of the atoms' spin on one N, it has 8 Na at 2.69 Å, where S had 8 Na at 2.82 Å. At a charge of +1, with two unpaired electrons and 94% of the atoms' spin on one N, it has 8 Na at 2.85 to 2.92 Å, where S had 8 Na at 2.82 Å. At a charge of +2, with one unpaired electron and 75% of the atoms' spin on one N, it has 1 S at 1.68 Å and 2 Na at 2.31 Å, where S had 8 Na at 2.82 Å (of which 6 Na are now 4.39 to 5.62 Å away), and lies 3.6 Å off the site.", "At a charge of −1 the defect can capture a hole from the valence-band top, which frees 2.69 eV. The atoms then move, by 2.1 amu^½ Å in mass-weighted distance, and give 0.66 eV to phonons, so the emission peaks at 2.04 eV. Of that relaxation, 0.30 eV is the correction for the cell's size, mostly for the ions' polarisation beyond it. The motion and its forces are only those within the cell. By the forces that set off that motion, the phonons' mean energy is 29 meV, and so the Huang–Rhys factor is 23. That makes the band 0.32 eV wide at half its height in the cold, and 0.46 eV at 300 K. The two states' parabolas cross 1.6 eV up, which is the classical barrier to capture without light. Any error in HSE06's gap passes into these energies. Stiff modes rule the phonons' mean energy, so the Huang–Rhys factor is a lower bound. The hole is taken from its band's edge, though by this method it first traps itself in this crystal, by 0.32 eV, which would lower the zero-phonon line by as much. In our tests in GaN, this method's emission peaks were 0.15 to 0.9 eV too low.", "With the Fermi level at the valence-band top, the formation energy is 1.70 eV at a charge of +3. By these runs that charge is never stable, and in a larger cell the defect may not keep it.", "Each charge's spin was chosen at a k-point that splits degenerate levels, and in PBEsol unless another came close there, so a higher one may be the true one. At a charge of +2 it has moved so far that it is really an interstitial beside a vacancy. Only the nearest neighbours are listed, so longer bonds may be left out. HSE06 often makes so wide a gap too narrow, by a few tenths of an eV or, in the widest, by over 2 eV, so levels may lie further from one edge or both than is given, and one just inside the true gap may be missed. The edges' error also passes into the formation energies of charged states, and of those with a shallow or localised carrier.", "The remaining notes are on the crystal's structure and ground state.", "Learned potentials relaxed some other structures of this formula and put them higher, and DFT didn't calculate them, so one may still be lower."]}, "run_times": {"this_property": ["Our DFT code, r²SCAN single point (3 atoms, 5×5×5 k-mesh): 5 s on 4 vCPUs (AMD EPYC).", "Our DFT code, HSE06 single point with band energies (3 atoms, 4×4×4 k-mesh, bands at 1 k-point): 8 s on 16 vCPUs (AMD EPYC).", "Our DFT code, r²SCAN single point with band energies (3 atoms, 7×7×7 k-mesh, bands at 4 k-points): 5 s on 4 vCPUs (AMD EPYC).", "Our DFT code, r²SCAN DFPT Γ-point phonons, permittivity and Born charges with their ground state (3 atoms, 5×5×5 k-mesh, further k-points of its own for the field's response): 16 s on 4 vCPUs (Intel Xeon).", "pydefect, finite-size charge corrections, 21 runs: 2 to 4 s each on 4 vCPUs, summing to 64 s.", "Its runs, timed or not, include those on the perfect crystal, and any on an element, but not those behind its hull of competing phases."]}}